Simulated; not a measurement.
{"formula": "AuZn6Ga2", "space_group": "Immm", "property": "optical response and colour of a metal", "method": {"name": "r²SCAN", "program": "dft", "known_error": "In our tests on 21 metals, its reflectance near 633 nm missed the measured one by 4 percentage points in the median, but by 19 to 28 in copper, TiN and AuAl₂, and in an earlier test by 38 in VN."}, "notes": ["The spectrum is that of independent particles, without local fields or spin–orbit coupling. The free electrons' damping isn't calculated, but taken as 0.1 eV. The transitions between bands are smeared by 0.1 eV, and their lifetimes, which would smooth peaks and dips, are left out.", "A reflectance is a flat surface's at normal incidence, and the colour is that of its mirror reflection in daylight. They and ε are means over polarisations. The film is free-standing and has that mean ε, and the sunlight is AM1.5G. The sphere is far smaller than the wavelength, and a value for a range is a mean over photon energy. The dip is the lowest clear local minimum from 390 to 750 nm, and its place is only rough.", "The lowest plasmon is taken as the first energy at which ε₁ rises through zero with an ε₂ under 2, or under 5 if that zero is sharp. The strongest peak of energy loss can lie far higher. Over 8 eV ε₁ often grazes zero, so the plasmon can be many eV wide, and another zero could have counted. Its energy hasn't been tested against measurement."], "structure": {"cell": {"a": 4.148, "b": 6.058, "c": 12.532}, "sites": [["Au", "2a", 0, 0, 0], ["Zn", "4h", 0, 0.2422, 0.5], ["Zn", "8l", 0, 0.252, 0.1677], ["Ga", "4i", 0, 0, 0.3313]], "relaxed_in": "r²SCAN", "starting_structure": "a calculated one from the Alexandria database"}, "values": {"unscreened_plasma_energy_of_free_electrons_eV": 7.34, "least_unscreened_plasma_energy_over_polarisations_eV": 7.0, "polarisation_of_plasmon_and_onset": "none, as they are those of the mean ε", "lowest_plasmon_eV": 11.73, "interband_onset_eV": null, "reflectance_percent": {"450 nm": 71, "550 nm": 67, "633 nm": 75, "650 nm": 76}, "permittivity_at_633_nm": {"ε1": -17, "ε2": 15}, "dip_in_reflectance": {"wavelength_nm": 520, "reflectance_percent": 65}, "interband_ε2": {"0.5 eV": 116, "0.75 eV": 57, "1 eV": 43, "1.25 eV": 28, "1.5 eV": 20, "2 eV": 14, "3 eV": 13, "5 eV": 3.7}, "plasmonic_quality_−ε1/ε2_at_633_nm": 1.1, "colour_CIELAB": {"L*": 86, "a*": 6, "b*": -1, "C*": 6}, "sunlight_absorbed_by_an_opaque_piece_percent": 21, "daylight_through_a_10_nm_film_percent": 24, "width_of_hyperbolic_range_eV": 0.0, "absorption_of_a_small_sphere_in_water_um2_per_um3": {"400 to 700 nm": 12, "700 to 1350 nm": 2.0}, "mean_interband_ε2_from_800_to_2500_nm": 46}, "ground_state": {"method": "r²SCAN", "program": "dft", "energy_above_hull_meV_per_atom": 56, "magnetic_order": "none"}, "notes_on_the_results": {"notes": ["The free electrons' plasma energy is 7.34 eV (7.6 along a, 7.4 along b and 7.0 along c). With the transitions between bands, the lowest plasmon lies at 11.73 eV, where the mean ε₁ rises through zero and ε₂, with the free electrons' part, is 0.92.", "Up to 8 eV, the mean ε₂ of the transitions between bands has a local peak of 19 at 2.6 eV. It is already over 1 at 0.3 eV, the lowest energy that is looked at, so no onset is given. A clear window, in which it stays under 1 just above the plasmon, is looked for only where the plasmon lies under 5 eV.", "At 633 nm, depending on the polarisation, it reflects 71% along a, 77% along b and 77% along c, a contrast of 7 points by the unrounded values.", "The absorption of a small sphere of it in water has no strong, clear peak between 0.5 and 5 eV, but rises to 129 μm² per μm³ by 5 eV. The sphere's plasmon needs ε₁ near −3.5 and a small ε₂.", "The remaining notes are on the crystal's structure and ground state.", "The crystal's relaxation began in space group C2/m with 9 atoms in the primitive cell, and ended within 0.03 Å of the higher symmetry of space group Immm."]}, "run_times": {"this_property": ["r²SCAN single point with independent-particle optics (9 atoms, 384 k-points, 108 bands, k·p interpolation between the k-points): 2.6 min on 4 vCPUs (Intel Xeon)."]}}